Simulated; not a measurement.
{"title": "Y dissolved in ScAl", "series": ["Guests in ScAl, on the Al site", "Guests in ScAl, on the Sc site", "Y in intermetallic compounds, on a host atom's site"], "method": "Plane-wave PAW DFT in our DFT code, in a neutral periodic cell of the ideal crystal, of fixed size, at 0 K, with no zero-point energy or spin–orbit coupling. The learned potential PET-OMat-S 1.0 proposed starting structures, and gives none of the values. r²SCAN relaxed them with quicker settings: a 2×2×2 k-mesh, a smearing of 0.2 eV, coarser grids, larger cores for a host's late metals, and plane waves that fade out around 390 eV. r²SCAN's energies are single points at those structures, on a 5×5×5 mesh (interpolated from a coarser one) with that cutoff at 390 eV and a search for lower electronic and magnetic states, and are extrapolated from a smearing of 0.1 eV to none. PBEsol, RPBE and optB86b-vdW gave single points on the coarse mesh, with spin only where r²SCAN has moments and with those structures stretched to each one's own lattice, and take r²SCAN's correction for the mesh.", "definitions": "A solution energy is that of putting one guest atom in the crystal, and is positive where that costs energy. The guest comes from hexagonal close-packed Y. A removed host atom goes to a reservoir at either of two limits. Each is where the host meets that pure element (hexagonal close-packed Sc; face-centred cubic Al) or, if that comes first, where the other element's vacancies cost nothing. Each method has its own limits, which are named as in r²SCAN. These are outer bounds, which ignore antisites, the host's other compounds and any that the guest would form. A relaxation volume is by how much the defect would swell a free crystal, from the cell's pressure. The strain energy is roughly what that swelling would take off the solution energy, and hasn't been taken off. A route's highest saddle includes the making of any vacancy, and so is its activation energy in equilibrium, along its easiest direction. Routes and sites that aren't listed aren't compared, and may be lower.", "known_errors": "These solution energies haven't been checked against measurements. In compounds, activation energies were on average 51% off the measured ones, and 9 of 10 were too high. That misses our mark for the values. In tests, a final mesh 1.6 times as dense moved 9 solution energies by 0.03 eV on average (0.9% of their size, and 0.06 eV at most). Cells of twice the size moved 15 solution energies by 0.05 eV on average (1.4% of their size, and 0.19 eV at most). VASP in our DFT code's place moved 9 solution energies by 0.01 eV on average (0.3% of their size, and 0.03 eV at most).", "doubts": ["Some of these results are doubtful; see the notes after them."], "host": {"name": "ScAl", "structure": "CsCl type", "space_group": "Pm-3m (221)", "r²SCAN lattice constants, Å": [3.371, 3.371, 3.371], "r²SCAN bulk modulus, GPa": 81, "supercell": "108 sites, at least 14.3 Å from their images", "formation energy, eV per atom": {"r²SCAN": -0.49, "PBEsol": -0.47, "RPBE": -0.43, "optB86b-vdW": -0.48}, "r²SCAN mean Bader charges, e": {"Sc": 1.28, "Al": -1.28}, "r²SCAN chemical potentials, in eV from the pure elements'": {"Sc-rich": {"Sc": 0.0, "Al": -0.98}, "Al-rich": {"Sc": -0.98, "Al": 0.0}}}, "sites": {"on the Sc site": {"solution energy, eV": {"against pure Sc": {"r²SCAN": 0.26, "PBEsol": 0.23, "RPBE": 0.21, "optB86b-vdW": 0.22}, "Sc-rich": {"r²SCAN": 0.26, "PBEsol": 0.23, "RPBE": 0.21, "optB86b-vdW": 0.22}, "Al-rich": {"r²SCAN": -0.72, "PBEsol": -0.7, "RPBE": -0.65, "optB86b-vdW": -0.73}}, "agreement": "r²SCAN, PBEsol, RPBE and optB86b-vdW put its value against pure Sc from 0.21 to 0.26 eV, a spread of 19% of r²SCAN's value.", "in r²SCAN": {"guest's nearest atoms' distances, Å": {"Al": [3.01, 3.01, 3.01, 3.01, 3.01, 3.01, 3.01, 3.01], "Sc": [3.37, 3.37, 3.37, 3.37, 3.37, 3.37]}, "guest's Bader charge, e": 1.24, "guest's Bader volume, Å³": 16.7, "guest's moment, μB": 0.0, "relaxation volume, Å³": 8.5, "those distances in the perfect crystal, Å": {"Al": [2.92, 2.92, 2.92, 2.92, 2.92, 2.92, 2.92, 2.92], "Sc": [3.37, 3.37, 3.37, 3.37, 3.37, 3.37]}, "guest's distance from the site, Å": 0.0, "largest move of a host atom, Å": 0.09, "strain energy of the fixed cell, eV": 0.01, "atoms around the guest (x y z from it, Å)": "Al -1.74 -1.74 1.74; Al -1.74 -1.74 -1.74; Al -1.74 1.74 -1.74; Al -1.74 1.74 1.74; Al 1.73 -1.74 -1.74; Al 1.74 -1.74 1.74; Al 1.73 1.74 -1.74; Al 1.74 1.74 1.74; Sc 3.37 0.00 0.00; Sc 0.00 0.00 3.37; Sc 0.00 3.37 0.00; Sc 0.00 0.00 -3.37; Sc 0.00 -3.37 0.00; Sc -3.37 0.00 0.00"}}, "on the Al site": {"solution energy, eV": {"against pure Al": {"r²SCAN": 1.73, "PBEsol": 1.73, "RPBE": 1.56, "optB86b-vdW": 1.65}, "Sc-rich": {"r²SCAN": 0.74, "PBEsol": 0.79, "RPBE": 0.7, "optB86b-vdW": 0.7}, "Al-rich": {"r²SCAN": 1.73, "PBEsol": 1.73, "RPBE": 1.56, "optB86b-vdW": 1.65}}, "agreement": "r²SCAN, PBEsol, RPBE and optB86b-vdW put its value against pure Al from 1.56 to 1.73 eV, a spread of 10% of r²SCAN's value.", "in r²SCAN": {"guest's nearest atoms' distances, Å": {"Sc": [3.02, 3.02, 3.02, 3.02, 3.02, 3.02, 3.02, 3.02], "Al": [3.26, 3.26, 3.26, 3.26, 3.26, 3.26]}, "guest's Bader charge, e": 0.9, "guest's Bader volume, Å³": 17.6, "guest's moment, μB": -0.68, "relaxation volume, Å³": 22.5, "those distances in the perfect crystal, Å": {"Sc": [2.92, 2.92, 2.92, 2.92, 2.92, 2.92, 2.92, 2.92], "Al": [3.37, 3.37, 3.37, 3.37, 3.37, 3.37]}, "guest's distance from the site, Å": 0.0, "largest move of a host atom, Å": 0.11, "strain energy of the fixed cell, eV": 0.06, "atoms around the guest (x y z from it, Å)": "Sc -1.74 1.74 1.74; Sc 1.75 -1.75 -1.74; Sc -1.75 -1.74 -1.74; Sc -1.74 1.75 -1.74; Sc -1.75 -1.74 1.74; Sc 1.74 1.75 -1.74; Sc 1.75 -1.75 1.74; Sc 1.74 1.75 1.74; Al 0.00 -0.01 3.26; Al 0.00 0.00 -3.26; Al -3.26 0.01 0.00; Al 0.00 -3.26 0.00; Al 3.26 0.01 0.00; Al 0.00 3.26 0.00"}}}, "compared": {"Sc-rich": {"lowest of these sites": {"r²SCAN": "Sc site", "PBEsol": "Sc site", "RPBE": "Sc site", "optB86b-vdW": "Sc site"}, "each route's highest saddle over the guest on its lowest site, eV": {"by Sc vacancies": {"r²SCAN": 2.8, "PBEsol": 2.87, "RPBE": 2.37, "optB86b-vdW": 2.63}, "by Al vacancies": {"PBEsol": 3.55, "RPBE": 3.09, "optB86b-vdW": 3.29}}, "lowest of these routes": {"r²SCAN": "by Sc vacancies", "PBEsol": "by Sc vacancies", "RPBE": "by Sc vacancies", "optB86b-vdW": "by Sc vacancies"}}, "Al-rich": {"lowest of these sites": {"r²SCAN": "Sc site", "PBEsol": "Sc site", "RPBE": "Sc site", "optB86b-vdW": "Sc site"}, "each route's highest saddle over the guest on its lowest site, eV": {"by Sc vacancies": {"r²SCAN": 1.82, "PBEsol": 1.94, "RPBE": 1.5, "optB86b-vdW": 1.68}, "by Al vacancies": {"PBEsol": 6.35, "RPBE": 5.68, "optB86b-vdW": 6.15}}, "lowest of these routes": {"r²SCAN": "by Sc vacancies", "PBEsol": "by Sc vacancies", "RPBE": "by Sc vacancies", "optB86b-vdW": "by Sc vacancies"}}}, "notes_on_the_results": {"doubts": ["The route by Sc vacancies has doubts, which its own record lists.", "The route by Al vacancies has doubts, which its own record lists."]}, "run_times": ["r²SCAN relaxation of the perfect supercell, in our DFT code (108 atoms): 83 s on 16 vCPUs (AMD EPYC).", "r²SCAN single points at the full cutoff, on the fine mesh with a search for lower electronic states, and on the coarse mesh, in our DFT code, 3 runs (108 atoms): 26 to 48 s each on one H100.", "single points in PBEsol, RPBE, optB86b-vdW, in our DFT code, 3 runs (108 atoms): 11 to 29 s each on one H100.", "relaxations of a reference crystal or molecule in each functional, in our DFT code, 8 runs (1 to 2 atoms): 5 to 22 s each on 8 vCPUs (AMD EPYC, Intel Xeon).", "a search for single sites' forms with the learned potential PET-OMat-S 1.0, which only proposes structures, 2 runs (108 atoms): 49 to 61 s each on 4 vCPUs (AMD EPYC).", "r²SCAN relaxations of one site, in our DFT code, 2 runs (108 atoms): 67 to 77 s each on 8 vCPUs (AMD EPYC 9755)."]}